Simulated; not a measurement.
{"material": "A free film of polar orthorhombic (Pca2₁) HfO2 with (010) faces, 6 layers of cations thick, in a 2×1 cell, at its crystal's own lattice, bare, doped with 1 × (1 Al for Hf and 1 interstitial H) in the cell", "series": ["A free film of HfO2, 6 layers of cations thick, with 4 in each, at its crystal's own lattice, doped with 1 × (1 Al for Hf and 1 interstitial H) in the cell. What changes is the phase and its face.", "A free film of polar orthorhombic (Pca2₁) HfO2 with (010) faces, 6 layers of cations thick, in a 2×1 cell, at its crystal's own lattice, bare, doped with 1 × (a dopant's neutral group) in the cell. What changes is the dopant.", "A free film of a compound in the phase polar orthorhombic (Pca2₁) with (010) faces, 6 layers of cations thick, in a 2×1 cell, at its crystal's own lattice, bare, doped with 1 × (1 Al for the host's cation and 1 interstitial H) in the cell. What changes is the compound."], "method": "Plane-wave PAW DFT in VASP 6.6.1, with static nuclei and a 600 eV cutoff, on a neutral periodic film of Hf23AlO48H with 14 Å of vacuum and a dipole correction. It was cut from the crystal's r²SCAN+rVV10 structure (indexed on a cell of 5.225, 5.015 and 5.038 Å at 90.0°, 90.0° and 90.0°), with a face of 10.076 × 5.225 Å at 90.0°. Energies are on a 1×2 k-mesh that is shifted off Γ. Levels are on a 1×2 one with Γ, which can miss a band's edge, and so are HSE06's energies, as differences from r²SCAN+rVV10's. One-shot HSE06 is HSE06's energy and levels on r²SCAN+rVV10's orbitals, without self-consistency. There is no vibrational energy, substrate or electrode. The cell has 24 cation sites, 4 in each layer, so the dopants aren't dilute. At each depth the learned potential PET-MAD, with an electrostatic term of ours, searched their sites and surroundings, from the undoped film's r²SCAN+rVV10 structure. The dopants stay in the named layers of cations, or for an anion beside them, and anything that only balances their charge may lie about a layer further. The middle is only 2 layers under a face's, so it isn't the bulk. It is both central layers, which dopants may share, so the sign of the vacuum's step there can depend on which the search took. r²SCAN+rVV10 relaxed the lowest few, with every atom free and steps from PET-MAD, and the other functionals' values are single points on the lowest that keeps the phase, or failing that the lowest. For the solution energy the undoped film takes up 1 cation of corundum and 0.5 H2O and gives off 1 cation of monoclinic HfO2, with molecules as free ones at 0 K. By our own mark, a doped film keeps its phase if the bonds of the half of its cations that lie furthest from the dopants are, as vectors, within 0.16 Å of the undoped film's on average.", "known_errors": ["r²SCAN+rVV10's segregation energies, against 4 estimated from annealed surfaces (Y in ZrO2 and Al2O3, Ca in MgO and Mg in Al2O3): 143% off on average (our mark is 50%), and 3 are too large in size; 4 of 4 have the right sign. This missed our marks. Their trends across dopants, and the solution energies, are unchecked.", "The crystals' ionisation energies in HSE06, one-shot or self-consistent, against 9 from photoemission on oxides and GaN: 7% off on average (our mark is 10%), and 3 are too large in size; the changes between them are 71% off (mark 50%), and 24 of 27 go the right way. This missed our marks.", "A search with twice the effort, from another seed, found a lower form, by over 0.05 eV a cell, in 3 of 35 of the dopants' depths that keep their phase. The largest gain was 1.05 eV a cell, or 70% of their mean solution energy.", "In PBEsol, Quantum ESPRESSO's energies for each area differ from VASP's by 1.1% on average, in 82 of our bare films.", "On average over the 348 of our bare HfO2 films that had both, one-shot HSE06 differs from self-consistent HSE06 by 0.3% in the energy for each area, +0.05 eV (+0.6%) in the ionisation energy and +0.13 eV (+2.5%) in the gap.", "Another code, our DFT code, with its own PAW files, puts the polar, antipolar and tetragonal crystals' r²SCAN+rVV10 energies over the monoclinic's within 2.1 meV per cation of VASP's, and within 3.5%.", "A dopant's own empty level may be further off. One-shot gaps are wider than self-consistent ones by 10% in TiO2, 32% in CeO2, and within 5% of them in our other compounds that had both.", "A doped film often has several nearly tied forms, and which is lowest can change the vacuum's step by 1 eV, or as much as its whole size."], "doubts": ["Some of these results are doubtful; see the notes after them."], "thickness_at_the_crystal's_density_nm": 1.5, "segregation_energy_eV_per_Al": {"about": "The film's energy with the dopants there, over that with them in its middle.", "in the top layer": {"r²SCAN+rVV10": -1.432, "r²SCAN": -1.412, "PBEsol": -1.256, "LDA": -1.294, "one-shot HSE06": -1.524, "methods_agree_on_the_sign": "yes"}, "in the second layer": {"r²SCAN+rVV10": -0.871, "r²SCAN": -0.874, "PBEsol": -0.87, "LDA": -0.939, "one-shot HSE06": -0.973, "methods_agree_on_the_sign": "yes"}}, "about_the_edges": "Against the vacuum beside each face. The film's own edges are its last filled and first empty levels, wherever in the film they lie.", "the_undoped_film's_own_edges_eV": {"r²SCAN+rVV10": {"top": {"ionisation_energy": 8.13, "electron_affinity": 3.77}, "bottom": {"ionisation_energy": 8.1, "electron_affinity": 3.74}, "gap": 4.36}, "one-shot HSE06": {"top": {"ionisation_energy": 8.9, "electron_affinity": 3.35}, "bottom": {"ionisation_energy": 8.87, "electron_affinity": 3.31}, "gap": 5.56}}, "about_the_sites": "Coordinations are Hoppe's effective ones, with their weighted bond lengths, and charges are Bader's.", "with_the_dopants": {"in the top layer": {"search": "PET-MAD relaxed 590 starts, of which 0 left the phase, and r²SCAN+rVV10 relaxed 3. Of PET-MAD's starts, 4 came from the forms that like dopants or hosts take. The others ended +0.04 and +0.11 eV from this one.", "r²SCAN+rVV10_change_in_the_bonds_far_from_them_A": 0.01, "that_change_in_each_layer_from_the_top_A": [0.25, 0.13, 0.04, 0.01, 0.01, 0.0], "solution_energy_eV_per_Al": {"r²SCAN+rVV10": -1.116, "r²SCAN": -1.076, "PBEsol": -0.959, "LDA": -1.097, "one-shot HSE06": -1.003, "methods_agree_on_the_sign": "yes"}, "change_from_the_undoped_film_in_the_top's_vacuum_over_the_bottom's_eV": {"r²SCAN+rVV10": -0.95, "r²SCAN": -0.95, "PBEsol": -0.92, "LDA": -0.94}, "the_film's_own_edges_eV": {"r²SCAN+rVV10": {"top": {"ionisation_energy": 7.19, "electron_affinity": 2.81}, "bottom": {"ionisation_energy": 8.12, "electron_affinity": 3.73}, "gap": 4.39}, "one-shot HSE06": {"top": {"ionisation_energy": 7.97, "electron_affinity": 2.38}, "bottom": {"ionisation_energy": 8.89, "electron_affinity": 3.31}, "gap": 5.59}}, "r²SCAN+rVV10_sites": [{"what": "Al", "depth_under_the_top_layer_A": 0.14, "coordination": 4.8, "bond_A": 1.841, "bader_charge_e": 2.5}, {"what": "H", "depth_under_the_top_layer_A": -1.94, "distances_to_those_before_A": [2.49]}]}, "in the second layer": {"search": "PET-MAD relaxed 762 starts, of which 3 left the phase, and r²SCAN+rVV10 relaxed 4. Of PET-MAD's starts, 3 came from the forms that like dopants or hosts take. The others ended +0.07, +0.12 and +0.18 eV from this one.", "r²SCAN+rVV10_change_in_the_bonds_far_from_them_A": 0.1, "that_change_in_each_layer_from_the_top_A": [0.11, 0.25, 0.59, 0.08, 0.04, 0.02], "solution_energy_eV_per_Al": {"r²SCAN+rVV10": -0.555, "r²SCAN": -0.538, "PBEsol": -0.573, "LDA": -0.742, "one-shot HSE06": -0.452, "methods_agree_on_the_sign": "yes"}, "change_from_the_undoped_film_in_the_top's_vacuum_over_the_bottom's_eV": {"r²SCAN+rVV10": -0.35, "r²SCAN": -0.35, "PBEsol": -0.33, "LDA": -0.33}, "the_film's_own_edges_eV": {"r²SCAN+rVV10": {"top": {"ionisation_energy": 7.77, "electron_affinity": 3.64}, "bottom": {"ionisation_energy": 8.09, "electron_affinity": 3.96}, "gap": 4.13}, "one-shot HSE06": {"top": {"ionisation_energy": 8.54, "electron_affinity": 3.23}, "bottom": {"ionisation_energy": 8.86, "electron_affinity": 3.55}, "gap": 5.31}}, "r²SCAN+rVV10_sites": [{"what": "Al", "depth_under_the_top_layer_A": 2.58, "coordination": 5.8, "bond_A": 1.901, "bader_charge_e": 2.52}, {"what": "H", "depth_under_the_top_layer_A": 1.2, "distances_to_those_before_A": [2.41]}]}, "in the middle": {"search": "PET-MAD relaxed 670 starts, of which 5 left the phase, and r²SCAN+rVV10 relaxed 3. Of PET-MAD's starts, 6 came from the forms that like dopants or hosts take. The others ended +0.07 and +0.19 eV from this one.", "r²SCAN+rVV10_change_in_the_bonds_far_from_them_A": 0.11, "that_change_in_each_layer_from_the_top_A": [0.26, 0.47, 0.38, 0.25, 0.09, 0.04], "solution_energy_eV_per_Al": {"r²SCAN+rVV10": 0.316, "r²SCAN": 0.336, "PBEsol": 0.297, "LDA": 0.197, "one-shot HSE06": 0.521, "methods_agree_on_the_sign": "yes"}, "change_from_the_undoped_film_in_the_top's_vacuum_over_the_bottom's_eV": {"r²SCAN+rVV10": -0.55, "r²SCAN": -0.55, "PBEsol": -0.48, "LDA": -0.48}, "the_film's_own_edges_eV": {"r²SCAN+rVV10": {"top": {"ionisation_energy": 7.65, "electron_affinity": 3.97}, "bottom": {"ionisation_energy": 8.17, "electron_affinity": 4.49}, "gap": 3.68}, "one-shot HSE06": {"top": {"ionisation_energy": 8.42, "electron_affinity": 3.52}, "bottom": {"ionisation_energy": 8.94, "electron_affinity": 4.04}, "gap": 4.9}}, "r²SCAN+rVV10_sites": [{"what": "Al", "depth_under_the_top_layer_A": 5.0, "coordination": 4.0, "bond_A": 1.811, "bader_charge_e": 2.5}, {"what": "H", "depth_under_the_top_layer_A": 3.41, "distances_to_those_before_A": [3.92]}]}}, "r²SCAN+rVV10_structure_with_the_dopants_in_the_top_layer": {"cell_A": [[10.076, 0.0, 0.0], [0.0, 5.225, 0.0], [0.0, 0.0, 29.7]], "fractional_positions": {"H": "0.0135 0.7388 0.7638", "O": "0.4881 0.3606 0.7417; 0.1964 0.4321 0.7369; 0.0203 0.8076 0.7339; 0.7358 0.7506 0.7319; 0.2336 0.9181 0.6789; 0.7387 0.2301 0.6722; 0.9886 0.2083 0.6628; 0.4816 0.2308 0.6588; 0.5020 0.7291 0.6582; 0.2426 0.4228 0.6544; 0.0089 0.7176 0.6517; 0.7525 0.7239 0.6456; 0.7984 0.1150 0.5878; 0.3086 0.1407 0.5866; 0.0483 0.3598 0.5837; 0.5655 0.3265 0.5818; 0.5333 0.8115 0.5695; 0.0553 0.8721 0.5634; 0.2911 0.6442 0.5625; 0.8106 0.6179 0.5597; 0.2490 0.2702 0.4962; 0.5003 0.2255 0.4961; 0.9979 0.2351 0.4958; 0.7501 0.2557 0.4957; 0.5017 0.7374 0.4849; 0.7495 0.7630 0.4828; 0.2498 0.7736 0.4822; 0.9984 0.7358 0.4820; 0.5618 0.3776 0.4196; 0.0450 0.3662 0.4163; 0.8111 0.1224 0.4162; 0.2900 0.1753 0.4125; 0.3187 0.6636 0.3971; 0.7997 0.6360 0.3925; 0.0582 0.8749 0.3920; 0.5535 0.8785 0.3908; 0.4985 0.2638 0.3328; 0.7457 0.2390 0.3325; 0.2455 0.2724 0.3233; 0.0004 0.6190 0.3227; 0.2378 0.7794 0.3205; 0.4925 0.7415 0.3091; 0.7474 0.7437 0.3088; 0.9789 0.1138 0.2984; 0.4574 0.1958 0.2499; 0.7360 0.2182 0.2435; 0.2404 0.6408 0.2384; 0.9571 0.6398 0.2362", "Hf": "0.3286 0.2226 0.7087; 0.6161 0.5103 0.7004; 0.8679 0.9217 0.6912; 0.6144 0.0121 0.6226; 0.1312 0.0588 0.6205; 0.8766 0.4413 0.6192; 0.4046 0.4964 0.6118; 0.8766 0.9642 0.5305; 0.3706 0.9699 0.5292; 0.1190 0.5386 0.5287; 0.6320 0.5255 0.5273; 0.3803 0.4708 0.4528; 0.1197 0.0359 0.4504; 0.8706 0.4617 0.4491; 0.6298 0.0295 0.4480; 0.1529 0.5194 0.3668; 0.6216 0.5427 0.3597; 0.3672 0.9883 0.3580; 0.8804 0.9405 0.3566; 0.6118 0.0566 0.2850; 0.3631 0.4753 0.2799; 0.8607 0.4218 0.2788; 0.0916 0.8206 0.2699", "Al": "0.1388 0.6360 0.6940"}}, "notes_on_the_results": {"doubts": ["PET-MAD hasn't shown that the film with the dopants in the second layer returns to its phase with the host's own atoms put back, so its values may include a lasting rearrangement of the host.", "PET-MAD hasn't shown that the film with the dopants in the middle returns to its phase with the host's own atoms put back, so its values may include a lasting rearrangement of the host."]}, "run_times": ["a crystal's r²SCAN+rVV10 relaxation in VASP, with steps from PET-MAD, 7 runs (10 to 12 atoms): 264 to 519 s each on 8 vCPUs (AMD EPYC).", "a search of the faces with the learned potential PET-MAD, 4 runs (36 to 72 atoms): 121 to 389 s each on 16 vCPUs (AMD EPYC, Intel Xeon).", "a film's r²SCAN+rVV10 relaxation in VASP, with steps from PET-MAD, 19 runs (36 to 73 atoms): 500 to 1,152 s each on 16 vCPUs (AMD EPYC, Intel Xeon).", "a crystal's r²SCAN+rVV10 relaxation in VASP, with steps from PET-MAD, 3 runs (12 to 24 atoms): 415 to 482 s each on 16 vCPUs (AMD EPYC).", "a search of the dopants' sites with the learned potential PET-MAD, 12 runs (73 atoms): 176 to 503 s each on 32 vCPUs (AMD EPYC, Intel Xeon).", "a search of the dopants' sites with the learned potential PET-MAD, 7 runs (73 atoms): 25 to 117 s each on 8 vCPUs (AMD EPYC, Intel Xeon).", "a film's single points in VASP, in r²SCAN+rVV10, r²SCAN, PBEsol and the LDA, with Bader's charges by critic2, 4 runs (72 to 73 atoms): 1,077 to 2,012 s each on 16 vCPUs (AMD EPYC).", "a film's one-shot HSE06 single point in VASP, after one in r²SCAN+rVV10, 4 runs (72 to 73 atoms): 809 to 1,066 s each on 16 vCPUs (AMD EPYC).", "a crystal's single points in VASP, in r²SCAN+rVV10, r²SCAN, PBEsol and the LDA, with Bader's charges by critic2, 2 runs (10 to 24 atoms): 283 to 393 s each on 8 vCPUs (AMD EPYC).", "a crystal's one-shot HSE06 single point in VASP, after one in r²SCAN+rVV10, 3 runs (10 to 24 atoms): 135 to 187 s each on 8 vCPUs (AMD EPYC).", "a crystal's single points in VASP, in r²SCAN+rVV10, r²SCAN, PBEsol and the LDA, with Bader's charges by critic2 (12 atoms): 176 s on 16 vCPUs (AMD EPYC).", "a molecule's r²SCAN+rVV10 relaxation in VASP, and its single points in the other functionals (3 atoms): 457 s on 16 vCPUs (AMD EPYC)."]}